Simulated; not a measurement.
{"formula": "Y2InSn", "space_group": "P4/mmm", "property": "optical response and colour of a metal", "method": {"name": "r²SCAN", "program": "dft", "known_error": "In our tests on 21 metals, its reflectance near 633 nm missed the measured one by 4 percentage points in the median, but by 19 to 28 in copper, TiN and AuAl₂, and in an earlier test by 38 in VN."}, "notes": ["The spectrum is that of independent particles, without local fields or spin–orbit coupling. The free electrons' damping isn't calculated, but taken as 0.1 eV. The transitions between bands are smeared by 0.1 eV, and their lifetimes, which would smooth peaks and dips, are left out.", "A reflectance is a flat surface's at normal incidence, and the colour is that of its mirror reflection in daylight. They and ε are means over polarisations. The film is free-standing and has that mean ε, and the sunlight is AM1.5G. The sphere is far smaller than the wavelength, and a value for a range is a mean over photon energy.", "These are the figures of the magnetic order that is given, and can change much with that order. The plasma energy and colour can be far off if the moments are false.", "The lowest plasmon is taken as the first energy at which ε₁ rises through zero with an ε₂ under 2, or under 5 if that zero is sharp. The strongest peak of energy loss can lie far higher. Over 8 eV ε₁ often grazes zero, so the plasmon can be many eV wide, and another zero could have counted. Its energy hasn't been tested against measurement."], "caution": "The crystal's structure or ground state is in some doubt; see the notes after the results.", "structure": {"cell": {"a": 4.883, "c": 4.436}, "sites": [["Y", "2e", 0, 0.5, 0.5], ["In", "1a", 0, 0, 0], ["Sn", "1c", 0.5, 0.5, 0]], "relaxed_in": "r²SCAN", "starting_structure": "a calculated one from the Alexandria database"}, "values": {"unscreened_plasma_energy_of_free_electrons_eV": 4.06, "least_unscreened_plasma_energy_over_polarisations_eV": 3.93, "polarisation_of_plasmon_and_onset": "none, as they are those of the mean ε", "lowest_plasmon_eV": 13.02, "interband_onset_eV": null, "reflectance_percent": {"450 nm": 53, "550 nm": 50, "633 nm": 51, "650 nm": 50}, "permittivity_at_633_nm": {"ε1": 1.6, "ε2": 19}, "interband_ε2": {"0.5 eV": 58, "0.75 eV": 28, "1 eV": 26, "1.25 eV": 17, "1.5 eV": 15, "2 eV": 18, "3 eV": 14, "5 eV": 8.0}, "colour_CIELAB": {"L*": 76, "a*": 0, "b*": -3, "C*": 3}, "sunlight_absorbed_by_an_opaque_piece_percent": 44, "daylight_through_a_10_nm_film_percent": 25, "width_of_hyperbolic_range_eV": 0.0, "absorption_of_a_small_sphere_in_water_um2_per_um3": {"400 to 700 nm": 14, "700 to 1350 nm": 7.2}, "mean_interband_ε2_from_800_to_2500_nm": 26}, "ground_state": {"method": "r²SCAN", "program": "dft", "energy_above_hull_meV_per_atom": 124, "magnetic_order": "antiferromagnetic"}, "notes_on_the_results": {"notes": ["The free electrons' plasma energy is 4.06 eV (4.1 across c and 3.9 along c). The mean ε₁ first rises through zero at 1.47 eV, but with an ε₂ of 16 that is too damped to count as a plasmon. The lowest zero that is sharp, or has little loss, is the plasmon at 13.02 eV.", "The mean ε₂ of the transitions between bands is already over 1 at 0.3 eV, the lowest energy that is looked at, so no onset is given. A clear window, in which it stays under 1 just above the plasmon, is looked for only where the plasmon lies under 5 eV.", "At 633 nm, by axis, ε is −0.60 + 21i across c and 5.9 + 13i along c. Depending on the polarisation, it reflects 55% across c and 42% along c, a contrast of 14 points by the unrounded values.", "The absorption of a small sphere of it in water has no strong, clear peak between 0.5 and 5 eV, but rises to 65 μm² per μm³ by 5 eV. The sphere's plasmon needs ε₁ near −3.5 and a small ε₂.", "From 2.31 eV to 2.89 eV, ε₁ is negative for one polarisation and positive for another, and that is the widest of several such stretches. But to count as hyperbolic it has to be larger in size than ε₂ in both, and no such range is 0.05 eV wide. Within that stretch it comes nearest at 2.74 eV, where ε is −4.1 + 17i across c and 4.2 + 17i along c.", "The remaining notes are on the crystal's structure and ground state.", "Another structure of this formula, one from OQMD in space group Amm2, lies 106 meV per atom below the crystal.", "DFT often gives a metal weak moments that the real one lacks, so this one's may not be real."]}, "run_times": {"this_property": ["r²SCAN single point with independent-particle optics (8 atoms, 980 k-points, 245-point k-mesh for the optics, 131 bands, k·p interpolation between the k-points, spin-polarised): 52 s on 16 vCPUs (Intel Xeon)."]}}